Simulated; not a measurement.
{"formula": "CaAgSb", "space_group": "Pnma", "property": "point defect", "of": {"defect": "interstitial H"}, "method": {"name": "DD-RSH-CAM supercell at one k-point, with the atoms held where r²SCAN left them after a search in PBEsol, and corrected for its size", "program": "VASP 6.6.1, with our DFT code for the band gap and the permittivities, and pydefect 0.10.1 for the correction", "known_error": "Hydrogen's levels were 0.13 eV from measured ones on average in eight semiconductors."}, "notes": ["Charges from +1 to −1 were calculated, in a supercell of 48 atoms whose images lie 11.5 Å apart. There, at one mean-value k-point, away from Γ, VASP relaxed eleven defect structures with PBEsol, and then, with r²SCAN, the best at each charge that the defect held. A relaxation stops, often at its first step in the second functional, once it is predicted to gain under 4 meV more in the first or 8 meV in the second, and that gain is counted. One that runs out of steps may have up to 50 meV left. The size correction (after Kumagai and Oba) uses a static permittivity of 19 to 21 by axis.", "Only its likeliest places were calculated, so a lower one may have been missed. Only the nearest neighbours are listed, so longer bonds may be left out.", "A shallow level's depth isn't the hybrid's own, since the model takes its mass and permittivity from the study in r²SCAN.", "The remaining notes are on the crystal's structure and ground state.", "A real form can lie above another if it is made at high pressure or temperature. DFT can also misrank two forms, as r²SCAN puts rutile above anatase, and hcp Co above bcc."], "caution": "The crystal's structure or ground state is in some doubt; see the notes after the results.", "structure": {"cell": {"a": 7.713, "b": 4.586, "c": 8.47}, "sites": [["Ca", "4c", 0.0223, 0.25, 0.1932], ["Ag", "4c", 0.1382, 0.25, 0.5634], ["Sb", "4c", 0.2566, 0.25, 0.8847]], "relaxed_in": "r²SCAN", "starting_structure": "a measured one from the Crystallography Open Database"}, "values": {"host_band_gap_eV": 0.42, "stable_charges": [0, -1], "transition_levels": [{"charges": "0/-1", "above_valence_band_eV": 0.0, "below_conduction_band_eV": 0.42, "kind": "shallow acceptor"}]}, "ground_state": {"method": "r²SCAN", "program": "our DFT code", "energy_above_hull_meV_per_atom": 7, "magnetic_order": "none"}, "notes_on_the_results": {"notes": ["VASP then ran DD-RSH-CAM on three of the defect's structures and on the perfect cell, with the atoms held. Those are the states that were stable in r²SCAN or might become so, and the hybrid hasn't tested any other charge. The valence-band top is the perfect cell's highest level, moved by r²SCAN's step from its k-point to the true top, and the gap of 0.4 eV is DD-RSH-CAM's by our DFT code. These values leave out spin–orbit coupling, which narrows the ground state's gap by 0.07 eV. DD-RSH-CAM's share of exact exchange falls from 100% at short range to 7% at long range, which is the inverse of the crystal's electronic permittivity, and is half way between at 0.4 Å.", "As the Fermi level rises through the gap, the defect's charge goes from 0 to −1. (0/−1) is shallow: no deeper state of its hole was found, and a hydrogen-like model with a calculated band mass of 0.17 free-electron masses binds it by under 0.01 eV. No positive state was found to be stable in the gap (though the crossing (+1/−1) lies only 0.11 eV inside the valence band).", "Counting from the valence-band top, the study from r²SCAN's energies, in HSE06's gap of 0.4 eV, has (0/−1) shallow, under 0.01 eV from the valence-band top by a hydrogen-like model.", "At a charge of −1, it has 1 Ag at 2.18 Å and 3 Ca at 2.19 to 2.29 Å.", "The remaining notes are on the crystal's structure and ground state.", "The crystal lies 7 meV per atom above another structure of this formula, one built by analogy with a form of CaAgAs, in space group P-62m.", "In r²SCAN, a gap as narrow as this crystal's is often half the real one, or less."]}, "run_times": {"this_property": ["Our DFT code, r²SCAN DFPT permittivity and Born charges with their ground state (12 atoms, 144 k-points, further k-points of its own for the field's response): 3.4 min on 16 vCPUs (AMD EPYC).", "Our DFT code, RPA@r²SCAN dielectric matrix at one q-point with its ground state (12 atoms, 2 k-points, 1,250 empty bands, 150 eV screening cutoff): 38 s on 16 vCPUs (AMD EPYC).", "Our DFT code, DD-RSH-CAM single point (12 atoms, 54 k-points): 98 s on 16 vCPUs (AMD EPYC).", "Our DFT code, DD-RSH-CAM's screened stand-in single point with band energies, 4 runs (12 atoms, 54 k-points): from 2.4 min (bands at 4 k-points) to 4.2 min (bands at 8 k-points) on 16 vCPUs (AMD EPYC), summing to 13 min.", "Our DFT code, r²SCAN single point (12 atoms, 45 k-points): 9 s on 4 vCPUs (AMD EPYC).", "Our DFT code, HSE06 single point with band energies, 4 runs (12 atoms, 54 k-points): from 2.4 min (bands at 4 k-points) to 4.7 min (bands at 13 k-points) on 16 vCPUs (AMD EPYC), summing to 13 min.", "Our DFT code, r²SCAN single point with band energies (12 atoms, 72 k-points, bands at 4 k-points): 13 s on 4 vCPUs (AMD EPYC).", "Our DFT code, r²SCAN DFPT Γ-point phonons, permittivity and Born charges with their ground state (12 atoms, 144 k-points, further k-points of its own for the field's response): 4.0 min on 16 vCPUs (AMD EPYC).", "pydefect, finite-size charge corrections, 13 runs: 2 to 3 s each on 4 vCPUs, summing to 34 s.", "Its runs, timed or not, include those on the perfect crystal, and the semilocal search for the defect's structures."]}}